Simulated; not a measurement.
{"formula": "AgBr", "space_group": "Fm-3m", "property": "the optical frequencies, with the atoms that move in each", "method": {"name": "lattice dynamics at Γ, starting from the crystal as relaxed in revPBE", "program": "our DFT code", "run_in": "revPBE", "as_run": ["Our DFT code calculated the vibrations at Γ by perturbation theory in revPBE, for the relaxed crystal."], "in_general": "The harmonic frequencies at the zone centre of the primitive cell are calculated in the ground state's own method and magnetic order, for a metal or an insulator. They leave out the longitudinal shift, anharmonicity and the rest of the zone, so they can't show that a crystal is stable. Against 15 or more crystals' measurements, r²SCAN's and HSE06's highest frequency was typically 2 or 3% off, more if soft. Our DFT code gives the force constants, or VASP the forces on displaced atoms, from which our own scripts take them. The scripts impose the crystal's symmetry and the acoustic sum rule, and find the modes."}, "notes": ["Our DFT code calculated the vibrations at Γ by perturbation theory in revPBE, for the relaxed crystal."], "values": {"lowest_optical_vibration_at_Γ_in_cm⁻¹": 52, "highest_vibration_at_Γ_without_the_longitudinal_shift_in_cm⁻¹": 52}, "structure": {"cell": {"a": 5.948}, "sites": [["Ag", "4a", 0, 0, 0], ["Br", "4b", 0.5, 0.5, 0.5]], "relaxed_in": "revPBE", "starting_structure": "a measured one from the Crystallography Open Database"}, "notes_on_the_results": {"notes": ["Optical vibrations at Γ in cm⁻¹: 52 (×3). Its kinetic energy is 57% Br and 43% Ag. In a polar crystal these are the transverse frequencies.", "Each element's frequency in cm⁻¹, if one of its atoms moved in every primitive cell, all in step, with the other atoms held, as a root mean square over sites and directions: Ag 34 and Br 39. The root mean square of all the frequencies at Γ, with the three acoustic ones as zero, is 36 cm⁻¹."]}, "run_times": {"this_calculation": ["Our DFT code, revPBE DFPT Γ-point phonons with their ground state (2 atoms, 7×7×7 k-mesh): 4 s on 4 vCPUs (Intel Xeon)."]}}